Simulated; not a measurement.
{"formula": "Co3InSnS2", "space_group": "R-3m", "property": "Raman spectrum", "method": {"name": "harmonic modes at Γ, from force constants, Born charges and Raman tensors by perturbation theory in r²SCAN, with Placzek's formula for a powder's areas at 532 nm and 300 K, off resonance", "program": "The DFT code, with our own scripts for the modes, their symmetries and their areas", "known_error": "In our tests on 40 insulators, half of 110 measured Raman lines were met within 1.4%, and nine in ten within 7%."}, "notes": ["Strongest means of largest area. Widths aren't calculated, and a narrow line may stand taller.", "Only a few kinds of bond are examined in naming a mode's motion, so it may also stretch others.", "The values leave out spin–orbit coupling.", "The remaining notes are on the crystal's structure and ground state.", "r²SCAN puts the magnetic metals Cr, Fe and Co too low in energy beside many of their compounds, so this crystal's energy above the hull may be too high."], "caution": "Some of these results are doubtful; see the notes after them.", "structure": {"cell": {"a": 5.252, "c": 13.528}, "sites": [["Co", "9d", 0.5, 0, 0.5], ["In", "3a", 0, 0, 0], ["Sn", "3b", 0, 0, 0.5], ["S", "6c", 0, 0, 0.279]], "relaxed_in": "r²SCAN", "starting_structure": "a calculated one from the Materials Project"}, "values": {"lines_allowed_by_symmetry": 2, "strongest_line_cm-1": null, "strongest_line_percent_of_area": null, "strongest_line_efficiency_1e-9_per_cm_per_sr": null, "total_efficiency_1e-9_per_cm_per_sr": null, "lines": [{"frequency_cm-1": 320, "symmetry": "Eg", "area_percent_of_strongest": null, "kinetic_energy_and_motion": "S 100%"}, {"frequency_cm-1": 425, "symmetry": "A1g", "area_percent_of_strongest": null, "kinetic_energy_and_motion": "S 100%; stretches Co–S"}], "optical_modes_by_where_symmetry_allows_them": {"Raman": "A1g + Eg", "infrared": "4A2u + 5Eu", "neither Raman nor infrared": "A1u"}, "mean_electronic_permittivity": 30.37}, "ground_state": {"method": "r²SCAN", "program": "dft", "energy_above_hull_meV_per_atom": 34, "magnetic_order": "none"}, "notes_on_the_results": {"notes": ["In r²SCAN the crystal has almost no gap, so any laser would be in resonance.", "In r²SCAN the least direct gap is only 0.61 eV, under our limit of 0.7 eV, below which a response of third order depends strongly on the gap, and may not be converged. So the lines' areas are unsettled, and nothing that rests on them counts as a value.", "By the unsettled areas, the line of largest area, at 425 cm⁻¹ and of symmetry A1g, has an efficiency of 3571 × 10⁻⁹ per cm and steradian, and 50% of the area of all the lines. Together, they have 7112 × 10⁻⁹ per cm and steradian.", "The line at 320 cm⁻¹ is 99% as strong as the strongest, so a small error could make them change places.", "In the vibration at 425 cm⁻¹, with the largest move of an atom taken as 0.1 Å, the first-order changes of length include +0.07 Å for Co–S (2.15 Å long).", "With a least direct gap of only 0.61 eV in r²SCAN, the Raman strengths are rough, and in our test a gap of 1.2 eV gave ZnO the wrong strongest line. They grow fast as a gap narrows, so any error in the gap shows in them, and a laser of 2.33 eV that is near the real gap, or above it, gives other strengths, by resonance.", "A separate calculation of its harmonic spectrum, by frozen waves, found no imaginary mode at its own wavevectors.", "The remaining notes are on the crystal's structure and ground state.", "In r²SCAN, a gap as narrow as this crystal's is often half the real one, or less."]}, "run_times": {"this_property": ["r²SCAN DFPT Γ-point phonons, permittivity and Born charges with their ground state (7 atoms, 7×7×7 k-mesh, further k-points of its own for the field's response): 45 s on 16 vCPUs (AMD EPYC).", "r²SCAN DFPT Raman tensors and χ⁽²⁾ with their ground state (7 atoms, 5×5×5 k-mesh, 7×7×7 k-mesh for the density and further k-points of its own for the field's response): 92 s on 16 vCPUs (AMD EPYC).", "Together these used 37 vCPU-minutes."]}}